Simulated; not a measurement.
{"material": "amorphous SiO₂/largely crystalline HfO₂ with an oxide layer of 75% Nb and 25% Lu", "family": "dipole layers between amorphous silica and largely crystalline hafnia", "design": {"dopant": "Lu", "codopant": "Nb", "share": 75}, "added_cations_1e14_per_cm2": {"Lu": 1.81, "Nb": 5.44}, "method": "Learned potentials made this structure. NEP89 quenched the two films, and PET-MAD relaxed them, and then, with every mass set to 25 u, melted the middle of the stack at 5000 K, held it at 3200 K for 4.5 ps, cooled it to 1400 K in 9 ps and then to 100 K, and relaxed it. r²SCAN at 500 eV (PAW, Γ point, dipole correction) then relaxed it for up to 12 steps, towards 0.12 eV/Å. Atoms tagged 0 stayed where the potentials put them, and those tagged 2 moved as one body. The undoped stacks' and crystalline oxides' values were calculated beforehand in the DFT code, with the same PAW files. A threshold shift is the vacuum step of a blank, which is the same stack with a layer of HfO₂, less this stack's.", "check_against_measurements": "This method missed its check: for six elements, differences between mean shifts were 0.32 V off, where 0.25 was allowed and predicting no change gives 0.44. That supports a large change's direction, and not its size. The other quantities are unchecked. No measured shift was compared for Lu. No measured shift was compared for Nb.", "limits": "There is no silicon channel, gate metal or fixed charge, and the layer was put at the interface by hand. The potentials have no explicit long-range electrostatics. PET-MAD's energies favour large dipoles more than r²SCAN's do, so it probably exaggerates differences between layers. The slab's free faces can set its gap. The melt's height is fixed by an assumed volume for each oxide, which the added thickness mostly repeats.", "note": "This is one small glass. Its step scatters from glass to glass by 0.6 to 1.2 V, depending on the layer, so only the mean of many is a prediction. A state's shares are as the DFT code divides it among the atoms, and another division would give other shares.", "zero_of_the_shifts": "The blank only adds HfO₂ to HfO₂, which should shift nothing, yet its vacuum step lies 0.26 ± 0.05 V from that of the stack with no layer, for an unknown cause. So the zero of these shifts is unsure by about that much, and those from the blank were mostly more negative than the measured ones. This layer's mean shift is negative from the blank and positive from the stack with no layer, so the calculation doesn't show which way it moves a threshold.", "threshold_shift_of_all_cells_V": {"mean": -0.07, "standard_error": 0.066, "cells": 128, "mean_from_the_stack_with_no_layer": 0.194}, "r2SCAN": {"vacuum_step_hafnia_less_silica_eV": -1.455, "slab_gap_eV": 3.12, "highest_filled_state_shares": {"Si": 0.0, "O": 0.95, "Hf": 0.05, "Lu": 0.0, "Nb": 0.0}, "lowest_empty_state_shares": {"Si": 0.0, "O": 0.33, "Hf": 0.05, "Lu": 0.0, "Nb": 0.62}, "threshold_shift_V": -0.171, "largest_force_left_eV_per_angstrom": 0.346, "dopants": {"Lu": {"effective_coordination_number": 4.93, "oxygen_bond_angstrom": 2.159, "share_of_its_oxygens_on_Si": 0.64, "share_of_its_oxygens_on_Hf": 0.0}, "Nb": {"effective_coordination_number": 5.25, "oxygen_bond_angstrom": 1.964, "share_of_its_oxygens_on_Si": 0.21, "share_of_its_oxygens_on_Hf": 0.64}}, "Si_O_Si_bridges": 43, "oxygens_on_one_Si": 10, "O_O_bonds": 0}, "structure_from_the_learned_potentials": {"cell_angstrom": [10.5, 10.5, 30.0], "elements": "Si Si O O Si O O Si O Si Si Si O O O O Si Si O O O O Si O O O O O Si O Si O O O O O Si O Si O Si O O O O O O O O O Si O Si Si Si Si O Si O O O O O Si Si O O O O O O Si O O O O O O Hf O O O O O Hf O O Hf O Hf O O Hf O O O Hf Hf O Hf Hf O O Hf O O O O Hf Hf O Hf Hf Hf O O O O Hf O O O O O O O Hf O Hf Hf O O Hf O O O O Hf Hf Hf O Hf O O O O Lu Nb Nb O O O Nb Nb Lu O O O O Nb O O Nb O O O O O O O", "tags": "10011110111001011101001010100101101010011100011111101000111000010011101011221221211222222111112112122221121222212121111222111111212221212121112211111111111111111111111111", "positions_angstrom": [[5.361, 4.123, 14.188], [10.06, 7.42, 6.535], [2.42, 7.739, 7.674], [3.693, 8.14, 10.003], [1.675, 0.31, 15.476], [0.672, 3.395, 9.746], [8.274, 8.453, 17.323], [6.4, 3.985, 7.082], [5.825, 0.058, 11.05], [2.36, 1.332, 12.374], [8.313, 2.212, 11.625], [7.18, 6.887, 6.229], [9.618, 8.591, 7.587], [3.936, 1.127, 12.56], [2.889, 2.609, 8.598], [0.649, 9.271, 9.903], [0.635, 3.472, 11.359], [7.481, 4.67, 9.881], [6.654, 5.325, 6.139], [0.36, 4.991, 11.77], [2.307, 5.9, 5.878], [6.117, 7.909, 5.498], [4.878, 5.137, 11.293], [0.992, 3.598, 7.072], [4.043, 4.212, 10.271], [8.722, 7.001, 5.67], [9.942, 7.415, 11.314], [6.251, 1.048, 8.646], [8.091, 9.01, 7.952], [5.84, 5.557, 14.873], [3.432, 8.661, 8.524], [1.956, 0.645, 10.95], [1.644, 0.803, 13.818], [0.709, 1.144, 8.519], [8.842, 5.475, 10.113], [4.889, 4.062, 7.651], [9.508, 5.903, 11.546], [2.571, 5.163, 8.352], [4.986, 8.916, 6.124], [1.89, 8.07, 11.93], [1.512, 0.063, 9.466], [10.299, 9.723, 12.404], [0.806, 8.001, 5.631], [0.138, 6.085, 7.296], [6.625, 2.439, 6.501], [5.942, 0.056, 13.732], [8.21, 1.054, 10.517], [4.077, 3.856, 15.133], [9.917, 2.49, 11.896], [6.196, 5.532, 10.42], [3.446, 7.886, 11.572], [2.778, 10.134, 8.517], [0.436, 8.655, 11.417], [1.266, 2.675, 8.407], [3.678, 4.028, 8.718], [6.469, 0.862, 7.021], [4.042, 6.405, 11.844], [5.01, 10.404, 12.436], [7.504, 3.419, 10.941], [7.447, 4.266, 8.281], [7.717, 10.283, 6.965], [4.834, 8.659, 7.73], [3.55, 8.438, 5.437], [6.942, 0.269, 9.913], [1.484, 5.181, 7.126], [7.299, 7.582, 7.715], [1.918, 2.882, 12.177], [7.643, 9.392, 9.443], [8.64, 1.853, 16.048], [5.354, 0.035, 6.096], [4.284, 8.967, 12.44], [2.321, 7.546, 6.059], [10.32, 0.974, 20.644], [7.813, 1.123, 20.837], [3.643, 4.439, 24.512], [6.088, 7.933, 24.56], [2.492, 0.882, 20.854], [6.408, 6.181, 22.748], [7.524, 0.933, 23.028], [10.035, 7.966, 19.9], [3.687, 6.178, 22.551], [0.635, 7.919, 17.219], [4.433, 8.582, 18.547], [8.941, 9.681, 22.551], [7.525, 4.432, 23.034], [8.895, 7.934, 24.508], [3.642, 0.934, 24.503], [2.276, 7.93, 23.029], [6.083, 0.929, 24.552], [3.909, 2.418, 20.402], [4.572, 1.454, 18.397], [5.07, 1.48, 15.721], [8.959, 9.645, 20.355], [9.229, 6.695, 15.585], [8.889, 0.935, 24.504], [7.762, 7.845, 20.94], [1.582, 4.56, 18.915], [10.189, 6.181, 24.137], [2.526, 8.001, 20.984], [2.276, 4.432, 23.034], [4.941, 9.679, 24.131], [6.406, 2.683, 22.745], [1.161, 9.682, 22.75], [2.627, 8.317, 17.475], [2.878, 4.455, 20.719], [6.087, 4.428, 24.563], [7.895, 2.757, 18.762], [8.935, 2.686, 22.551], [4.938, 6.18, 24.139], [2.273, 0.933, 23.032], [3.686, 2.689, 22.553], [6.327, 7.754, 19.247], [7.528, 7.931, 23.033], [3.757, 2.528, 16.927], [1.157, 6.181, 22.742], [9.774, 0.005, 18.4], [0.076, 10.499, 15.683], [5.724, 3.165, 19.934], [9.231, 6.22, 20.516], [8.893, 4.439, 24.509], [3.689, 9.679, 22.547], [1.156, 2.682, 22.742], [8.027, 6.264, 18.869], [2.43, 2.619, 18.954], [2.193, 9.825, 18.83], [5.808, 6.384, 17.55], [1.105, 0.98, 19.147], [2.057, 1.577, 16.411], [10.188, 9.681, 24.138], [3.724, 6.415, 20.498], [0.838, 7.929, 24.559], [0.832, 0.933, 24.561], [4.938, 2.682, 24.138], [7.915, 4.454, 20.814], [0.836, 4.429, 24.559], [7.151, 9.675, 19.35], [3.645, 7.932, 24.502], [3.724, 9.587, 20.366], [10.187, 2.682, 24.136], [6.46, 1.139, 19.173], [5.066, 0.66, 20.652], [9.18, 2.78, 20.417], [6.412, 9.68, 22.74], [8.935, 6.183, 22.551], [5.448, 3.864, 17.489], [2.583, 9.566, 15.898], [8.147, 5.139, 14.694], [9.328, 3.359, 16.963], [9.613, 6.938, 17.302], [6.652, 3.194, 14.549], [6.99, 0.468, 17.109], [10.48, 2.716, 18.501], [6.646, 4.523, 18.792], [4.54, 5.541, 16.464], [9.755, 0.604, 13.734], [10.444, 5.261, 17.832], [2.468, 6.408, 18.891], [3.014, 4.453, 17.307], [8.163, 10.167, 14.929], [6.727, 1.222, 15.016], [7.895, 4.557, 16.998], [9.894, 3.987, 15.367], [8.711, 10.182, 16.788], [0.012, 4.56, 20.41], [8.51, 5.644, 12.763], [5.58, 5.752, 19.872], [5.176, 4.224, 12.603], [5.085, 8.03, 20.817], [7.949, 1.64, 13.092], [3.45, 6.949, 16.183]]}, "structure_after_r2SCAN": {"cell_angstrom": [10.5, 10.5, 30.0], "elements": "Si Si O O Si O O Si O Si Si Si O O O O Si Si O O O O Si O O O O O Si O Si O O O O O Si O Si O Si O O O O O O O O O Si O Si Si Si Si O Si O O O O O Si Si O O O O O O Si O O O O O O Hf O O O O O Hf O O Hf O Hf O O Hf O O O Hf Hf O Hf Hf O O Hf O O O O Hf Hf O Hf Hf Hf O O O O Hf O O O O O O O Hf O Hf Hf O O Hf O O O O Hf Hf Hf O Hf O O O O Lu Nb Nb O O O Nb Nb Lu O O O O Nb O O Nb O O O O O O O", "tags": "10011110111001011101001010100101101010011100011111101000111000010011101011221221211222222111112112122221121222212121111222111111212221212121112211111111111111111111111111", "positions_angstrom": [[5.712, 4.502, 14.004], [10.06, 7.42, 6.535], [2.42, 7.739, 7.674], [3.711, 8.161, 10.001], [1.868, 0.828, 15.358], [0.623, 3.45, 9.676], [8.716, 9.061, 17.029], [6.4, 3.985, 7.082], [5.96, 0.109, 11.069], [2.501, 1.595, 12.238], [8.382, 2.37, 11.517], [7.18, 6.887, 6.229], [9.618, 8.591, 7.587], [4.061, 1.295, 12.418], [2.889, 2.609, 8.598], [0.718, 9.346, 9.948], [0.676, 3.628, 11.271], [7.539, 4.838, 9.793], [6.654, 5.325, 6.139], [0.375, 5.156, 11.606], [2.307, 5.9, 5.878], [6.117, 7.909, 5.498], [4.971, 5.264, 11.188], [0.992, 3.598, 7.072], [4.101, 4.288, 10.241], [8.722, 7.001, 5.67], [9.95, 7.595, 11.282], [6.251, 1.048, 8.646], [8.091, 9.01, 7.952], [6.199, 6.0, 14.525], [3.432, 8.661, 8.524], [2.021, 0.798, 10.903], [1.769, 1.265, 13.706], [0.709, 1.144, 8.519], [8.895, 5.686, 9.893], [4.889, 4.062, 7.651], [9.537, 6.07, 11.341], [2.571, 5.163, 8.352], [4.986, 8.916, 6.124], [1.945, 8.092, 11.955], [1.557, 0.121, 9.472], [10.462, 9.854, 12.456], [0.806, 8.001, 5.631], [0.138, 6.085, 7.296], [6.625, 2.439, 6.501], [5.982, 0.16, 13.73], [8.281, 1.203, 10.414], [4.395, 4.408, 14.932], [9.993, 2.622, 11.878], [6.235, 5.698, 10.265], [3.503, 7.959, 11.582], [2.778, 10.134, 8.517], [0.526, 8.754, 11.462], [1.266, 2.675, 8.407], [3.678, 4.028, 8.718], [6.469, 0.862, 7.021], [4.142, 6.491, 11.844], [5.075, 10.511, 12.411], [7.639, 3.614, 10.864], [7.447, 4.266, 8.281], [7.717, 10.283, 6.965], [4.834, 8.659, 7.73], [3.55, 8.438, 5.437], [7.024, 0.329, 9.898], [1.484, 5.181, 7.126], [7.299, 7.582, 7.715], [2.055, 3.134, 11.968], [7.713, 9.439, 9.449], [9.439, 2.361, 16.182], [5.354, 0.035, 6.096], [4.306, 9.096, 12.407], [2.321, 7.546, 6.059], [10.844, 1.77, 20.346], [8.318, 1.951, 20.495], [4.16, 5.29, 24.16], [6.605, 8.784, 24.208], [3.015, 1.702, 20.498], [6.925, 7.032, 22.396], [8.042, 1.784, 22.676], [10.644, 8.805, 19.811], [4.204, 7.029, 22.2], [1.086, 8.5, 16.983], [4.98, 9.321, 18.168], [9.459, 10.532, 22.199], [8.043, 5.283, 22.682], [9.413, 8.784, 24.157], [4.159, 1.785, 24.151], [2.794, 8.781, 22.678], [6.6, 1.78, 24.201], [4.387, 3.26, 20.077], [4.962, 2.2, 18.161], [5.072, 1.932, 15.409], [9.551, 10.476, 20.048], [9.69, 7.359, 15.102], [9.407, 1.786, 24.152], [8.24, 8.718, 20.528], [2.049, 5.359, 18.599], [10.707, 7.032, 23.785], [3.094, 8.838, 20.626], [2.794, 5.283, 22.682], [5.458, 10.53, 23.779], [6.924, 3.534, 22.394], [1.679, 10.533, 22.398], [3.103, 8.977, 17.224], [3.403, 5.282, 20.377], [6.604, 5.279, 24.211], [8.393, 3.597, 18.444], [9.452, 3.537, 22.2], [5.456, 7.03, 23.787], [2.79, 1.784, 22.68], [4.203, 3.54, 22.201], [6.881, 8.558, 18.83], [8.045, 8.782, 22.681], [4.022, 3.167, 16.672], [1.675, 7.031, 22.39], [10.341, 0.663, 18.171], [0.318, 10.85, 15.537], [6.212, 3.984, 19.619], [9.743, 7.069, 20.185], [9.411, 5.29, 24.157], [4.207, 10.53, 22.195], [1.674, 3.532, 22.39], [8.589, 7.021, 18.504], [2.899, 3.435, 18.629], [2.721, 10.566, 18.508], [6.308, 7.016, 17.184], [1.624, 1.734, 18.807], [2.236, 2.102, 16.352], [10.706, 10.531, 23.787], [4.279, 7.261, 20.155], [1.355, 8.78, 24.207], [1.35, 1.784, 24.209], [5.456, 3.532, 23.786], [8.418, 5.271, 20.491], [1.354, 5.28, 24.208], [7.84, 10.59, 18.772], [4.163, 8.783, 24.15], [4.277, 10.426, 20.0], [10.705, 3.533, 23.784], [6.912, 2.034, 18.876], [5.618, 1.495, 20.369], [9.689, 3.598, 20.1], [6.93, 10.531, 22.388], [9.453, 7.034, 22.199], [5.821, 4.555, 17.212], [2.92, 10.173, 15.637], [8.471, 5.748, 14.486], [9.827, 4.072, 16.733], [10.037, 7.59, 16.844], [6.934, 3.535, 14.468], [7.228, 1.428, 16.79], [10.966, 3.494, 18.316], [7.104, 5.332, 18.409], [4.943, 6.173, 16.133], [9.918, 0.888, 13.615], [10.916, 5.899, 17.403], [3.0, 7.189, 18.554], [3.377, 5.184, 16.954], [8.328, 10.757, 14.941], [6.758, 1.56, 14.775], [8.313, 5.291, 16.675], [10.194, 4.555, 15.025], [8.969, 10.948, 16.787], [0.521, 5.444, 20.083], [8.476, 5.79, 12.482], [6.133, 6.625, 19.528], [5.433, 4.356, 12.445], [5.65, 8.902, 20.426], [7.937, 1.805, 12.956], [3.961, 7.655, 15.877]]}, "run_times": ["melt and quench of 2 cells with the learned potential PET-MAD, 64 runs (170 atoms): 2,197 to 5,024 s each on 4 vCPUs (AMD EPYC, Intel Xeon).", "r²SCAN relaxation, 128 runs (170 atoms): 110 to 1,292 s each on 16 vCPUs (AMD EPYC, Intel Xeon).", "HSE06 single point, 4 runs (170 atoms): 473 to 808 s each on 16 vCPUs (AMD EPYC, Intel Xeon)."]}